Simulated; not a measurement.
{"formula": "Sc4GaS3", "space_group": "I4/mmm", "property": "Bader charges", "method": {"name": "r²SCAN, with Bader's analysis of the density", "program": "our DFT code", "known_error": "In our tests on over 100 crystals, our DFT code's and VASP's mean charges of an element differed by 0.01 e in the median, and by about 0.3 e at most, in perchlorates, where our DFT code's match a calculation with all the electrons."}, "notes": ["Sites are numbered by element in the order of the structure's list, and are given only where an element's atoms differ by 0.05 e or more.", "A Bader charge is not an oxidation state: in a salt it's usually smaller, and in an alloy it also counts how the atoms share the space.", "Our own script averages the atoms' charges, and gives any maximum of the density on a bond between two like atoms of a non-metal or metalloid to those atoms.", "Electrons between the atoms, as in an electride, count as an atom's unless the density has a maximum there."], "structure": {"cell": {"a": 5.292, "c": 10.594}, "sites": [["Sc", "4c", 0, 0.5, 0], ["Sc", "4e", 0, 0, 0.2504], ["Ga", "2a", 0, 0, 0], ["S", "2b", 0, 0, 0.5], ["S", "4d", 0, 0.5, 0.25]], "relaxed_in": "r²SCAN", "starting_structure": "a calculated one from the Alexandria database"}, "values": {"mean_charges_e": {"Sc": 1.61, "Ga": -1.78, "S": -1.55}, "charges_of_unlike_sites_e": {"Sc1": 1.58, "Sc2": 1.64}, "mean_basin_volumes_Å3": {"Sc": 11.1, "Ga": 28.0, "S": 25.3}}, "ground_state": {"method": "r²SCAN", "program": "our DFT code", "energy_above_hull_meV_per_atom": 23, "magnetic_order": "none"}, "run_times": {"this_property": ["Our DFT code, r²SCAN single point with Bader charges (8 atoms, 600 k-points): 16 s on 4 vCPUs (AMD EPYC)."]}}